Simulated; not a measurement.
{"formula": "BaCaB2O5", "space_group": "P2_1/c", "property": "elastic stiffness", "method": {"name": "r²SCAN, from the stresses under small strains with the atoms relaxed, at 0 K", "program": "dft", "known_error": "In our tests of r²SCAN on semiconductors and insulators without moments, the bulk modulus was typically 6% from the measured one (167 crystals), and the shear modulus 4%, mostly too high (57)."}, "notes": ["The remaining notes are on the crystal's structure and ground state.", "The gap in r²SCAN is typically 20 to 30% too narrow, by our tests."], "caution": "Some of these results are doubtful; see the notes after them.", "structure": {"cell": {"a": 6.564, "b": 20.587, "c": 8.223, "beta": 117.02}, "sites": [["Ba", "4e", 0.0077, 0.2212, 0.2684], ["Ba", "4e", 0.4778, 0.0313, 0.2383], ["Ca", "4e", 0.011, 0.5853, 0.7682], ["Ca", "4e", 0.4954, 0.1635, 0.7484], ["B", "4e", 0.1346, 0.5585, 0.4253], ["B", "4e", 0.1453, 0.0652, 0.4075], ["B", "4e", 0.3472, 0.6911, 0.0847], ["B", "4e", 0.3715, 0.1877, 0.0827], ["O", "4e", 0.0481, 0.0908, 0.2228], ["O", "4e", 0.1614, 0.1072, 0.5393], ["O", "4e", 0.2171, 0.5851, 0.5943], ["O", "4e", 0.2191, 0.5031, 0.389], ["O", "4e", 0.2291, 0.0042, 0.4314], ["O", "4e", 0.273, 0.7471, 0.5762], ["O", "4e", 0.2813, 0.2438, 0.1077], ["O", "4e", 0.2913, 0.1548, 0.9225], ["O", "4e", 0.3225, 0.6546, 0.9403], ["O", "4e", 0.4412, 0.6599, 0.2614]], "relaxed_in": "r²SCAN", "starting_structure": "a calculated one from the Materials Project"}, "values": {"bulk_modulus_GPa": null, "shear_modulus_GPa": null, "young_modulus_GPa": null, "poisson_ratio": null, "elastically_stable": null, "elastic_constants_GPa": null, "density_g_per_cm3": 3.74}, "measured": ["Measured: density 3.759 g/cm³ (single crystal, calculated from X-ray cell, X-ray diffraction)."], "ground_state": {"method": "r²SCAN", "program": "dft", "energy_above_hull_meV_per_atom": 2, "magnetic_order": "none"}, "notes_on_the_results": {"notes": ["A strain of about 1% moves atoms by up to 0.32 Å, too far for the stresses to be taken as linear in it, so there are no reliable elastic constants. The crystal is very soft along that motion, or unstable. Atoms of the site O9, counting that element's sites in the structure's order, move furthest, one of them roughly along [2−12], under the strain ε₅ = +1.5%, ε₆ = −1.5% (x along a and y in the plane of a and b).", "A linear fit to the stresses all the same gives, in GPa, C₁₁ = 99.7, C₁₂ = 44.9, C₁₃ = 43.3, C₂₂ = 118, C₂₃ = 38.2, C₃₃ = 163, C₄₄ = 10.2, C₅₅ = 25.8, C₆₆ = 14.1, C₁₅ = −8.8, C₂₅ = −0.4, C₃₅ = 9.0, C₄₆ = −10.9 (atoms relaxed under strains of about 1%, x along a and y in the plane of a and b). Hill's mean of those gives a bulk modulus of 69.3 GPa and a shear modulus of 15.7 GPa. These numbers may be far off, and don't count as results."]}, "run_times": {"this_property": ["r²SCAN relaxation in a fixed cell for the elastic constants, 8 runs (72 atoms, 20 k-points): from 49 s (5 steps) to 2.0 min (9 steps) on 16 vCPUs (AMD EPYC), summing to 10 min."]}}